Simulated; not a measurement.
{"formula": "Ca6SeS5", "space_group": "C2/m", "property": "orbital make-up of the electronic states", "method": {"name": "r²SCAN, with Löwdin's projections of the states", "program": "our DFT code", "known_error": "In our tests on 61 crystals, our DFT code and VASP agreed within 0.05 eV on a centre and 1 point on a share nine times in ten, but another choice of orbitals often changes a share by 10 to 60% of itself, and typically moves a centre by 0.1 eV, or by 0.3 for an early metal's d and 0.7 for a metal's p."}, "notes": ["Our DFT code projects the states on free atoms' orbitals, made orthogonal by Löwdin's method, and our own script averages over energy, so counts and shares are approximate.", "A shell's centre is the mean energy of the middle 80% of its filled states, over all its element's atoms, and its marks are the means around their 10% and 90% points. Its count includes its share of the bonds, so a formally empty shell has one too.", "Energies are from the valence-band top, and states are counted down to −17 eV. A shell may have gaps between its marks, so its centre is a mean and needn't be a level. Weight in a distant band can pull a mark far out, and the centre too.", "The shares of the highest filled and the lowest empty state are means over any states that are degenerate with them. Those within 0.3 eV can differ, since a flatter band nearby can outweigh that state.", "The rest of the states lies in shells that aren't named, such as most elements' outer s, or in no orbital, as between the atoms. Most metals' empty p shells aren't projected on, so their neighbours' counts and shares take in part of that weight.", "The empty d shell of Ca is projected on for the shares, and not for the counts.", "The d shell of Ca is wide enough to take in part of the neighbours' states, so its weight in the filled states can be too high.", "These states are calculated without spin–orbit coupling, which would split Se 4p.", "The remaining notes are on the crystal's structure and ground state.", "The gap in r²SCAN is typically 20 to 30% too narrow, by our tests."], "values": {"filled_shells": {"Se 4p": {"electrons_per_atom": 5.4, "centre_eV": -1.24, "lower_mark_eV": -2.5, "upper_mark_eV": -0.5}, "S 3p": {"electrons_per_atom": 5.4, "centre_eV": -1.51, "lower_mark_eV": -2.5, "upper_mark_eV": -0.8}}, "shares_within_0.3_eV_of_the_valence_band_top_percent": {"S 3p": 69, "Se 4p": 25, "Ca 3d": 5, "the rest": 1}, "shares_within_0.3_eV_of_the_conduction_band_bottom_percent": {"Ca 3d": 92, "S 3p": 1, "the rest": 6}, "shares_of_the_highest_filled_state_percent": {"S 3p": 73, "Se 4p": 26, "the rest": 1}, "shares_of_the_lowest_empty_state_percent": {"Ca 3d": 94, "the rest": 6}}, "structure": {"cell": {"a": 7.027, "b": 12.169, "c": 7.025, "beta": 109.48}, "sites": [["Ca", "4i", 0.2548, 0, 0.7464], ["Ca", "8j", 0.2461, 0.3303, 0.7476], ["Se", "2a", 0, 0, 0], ["S", "2d", 0, 0.5, 0.5], ["S", "4g", 0, 0.3334, 0], ["S", "4h", 0, 0.166, 0.5]], "relaxed_in": "r²SCAN", "starting_structure": "a calculated one from the Alexandria database"}, "ground_state": {"method": "r²SCAN", "program": "our DFT code", "energy_above_hull_meV_per_atom": 5, "magnetic_order": "none"}, "run_times": {"this_property": ["Our DFT code, r²SCAN single point with density of states, 2 runs (12 atoms, 100 k-points, 900-point k-mesh for the density of states): 25 to 27 s each on 16 vCPUs (AMD EPYC).", "Of these, the runs added for the analysis of the shells (methods run: r²SCAN) used 6.7 vCPU-minutes.", "Of these, the runs added for the analysis of the band edges (methods run: r²SCAN) used 7.2 vCPU-minutes.", "A calculation may also rest on runs that weren't added for it."]}}